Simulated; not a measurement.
{"about": "The threshold displacement energy is the least kinetic energy that one atom of a crystal has to be given for a defect to be left behind. It decides which ions and electrons damage the crystal in plasma etching, ion implantation and electron microscopy, and it depends strongly on the direction of the kick.", "case": "Si, bonded to 4 Si, in Si (diamond structure), kicked in one direction (random direction 23, along [−0.46 −1 −0.53], 60° from pointing at a bonded neighbour)", "series": ["Displacing Si, bonded to 4 Si, in Si (diamond structure), as the kick's direction (indexed in cubic axes) changes", "Displacing an atom A, bonded to 4 A, in crystals A of the diamond structure, with the kick's direction fixed (random direction 23, along [−0.46 −1 −0.53], 60° from pointing at a bonded neighbour), as the crystal changes"], "method": "Born–Oppenheimer molecular dynamics in r²SCAN, in VASP (plane waves to 300 eV, the PAW files Si, one mean-value k-point, no spin, and Gaussian smearing of 0.1 eV), in a cell of 144 atoms at the lattice constants of r²SCAN. One atom of the relaxed crystal is given the kick, and our own velocity Verlet integrator moves the atoms on VASP's forces. Friction on the half of the atoms that lie farthest from the kick stands in for the rest of the crystal. A trajectory ends once every atom is back on a site of its own element, though not necessarily its first one, or once the damage has stopped changing. In this crystal the damage was watched for twice as long as in others, and wasn't relaxed, so it's read from the last, warm frame. Its thresholds may therefore be too low. In a test with a classical potential, 2 of the 18 vacancies that this rule found healed when they were relaxed, and one became a bond defect. In this crystal's own trajectories, some damage healed only after 0.6 to 1.2 ps, but all 16 of the thresholds' pairs that were followed to about 3 ps lasted. The kick is raised in strides of 20%, or more while no atom gets far, and the first stride that leaves damage is halved. Where an atom first went over 1.8 bonds and came back, at under two thirds of the threshold, the kicks 9.5% on either side are tried too.", "limits": "The nuclei are classical and start at rest, with no thermal or zero-point motion, which would blur the threshold. The electrons stay in their lowest state without spin, so excited states and doping play no part. The cell as a whole is neutral, though a vacancy and an interstitial in it can take opposite charges. Damage counts as lasting if it's still there at the end, however small the barrier to its healing, so much of it may not survive at room temperature. A stronger kick doesn't always leave more damage, and a narrow window of damage can be missed between the kicks that were tried, or below them.", "tests_of_the_method": "The cell's size, the friction and the rules for ending a trajectory were tested without DFT, on 180 thresholds in eight classical models of Si, diamond, SiC, GaN, CdTe, quartz and MgO, against longer runs in cells of about 4,000 atoms with no friction, and with the damage relaxed in both. Of the thresholds for any damage, 60% were the same and 86% within 20%, but 8% differed by over a factor of 1.5, and those for a vacancy and an interstitial did about as well. In the same models a search in steps of 9.5% found a lower window of damage in a tenth of the cases, a median 30% lower. The PAW files' errors at short range are from two free atoms' energy in r²SCAN, in VASP at 400 eV, less that with all electrons, in PySCF. Of 24 relaxed vacancy–interstitial pairs that were drawn at random (in Al2O3, AlN, GaAs, Ge, MgO, Si3N4, SiC, SiGe, SiO2), and run for 0.5 ps at about 250 K, 24 lasted. ", "lab_check": "In tetrahedral semiconductors this method passed its check against measurements. It sets r²SCAN's least threshold for a vacancy and an interstitial, over 10 to 16 directions, against one study's least threshold for each atom, as measured by irradiation with electrons: Si in Si, 10.4 against 12.9 eV (−19%, Loferski and Rappaport, Phys. Rev. 111, 432 (1958)); Ge in Ge, 9.52 against 14.5 eV (−34%, Loferski and Rappaport, Phys. Rev. 111, 432 (1958)); C in diamond, 31.1 against 35 eV (−11%, Phys. Rev. B 14, 3690 (1976)); C in SiC (3C), 18 against 21 eV (−14%, Limoge, C. R. Physique 9, 370 (2008)); As in GaAs, 10.4 against 10 eV (+4%, Barry et al., IEEE Trans. Nucl. Sci. 37, 1726 (1990)); P in InP, 10.4 against 8 eV (+30%, Massarani and Bourgoin, Phys. Rev. B 34, 2470 (1986)); Ga in GaN, 23.7 against 19 eV (+25%, IEEE Trans. Nucl. Sci. (2002)). The median error is 19%, against a pass mark of 25%. Of the 13 pairs whose measured values differ by a factor of 1.5 or more, 11 are in the right order, against a mark of 80%, and the error in their log ratios is 32% of those ratios' size, against a mark of 50%. Our rule for an empty site was changed after InP's first results had been seen. That is 7 of the 14 atoms that were planned, and the rest were left out for their cost and their little use in chips. Indium in InP wasn't among them, as its two measurements disagree (3 to 4 eV, and 6.7), but our 10.4 eV is at least 55% over both, and with 6.7 the pairs' order would just miss its mark. Our damage may be among any element and has to last only a picosecond or less, whereas a measurement is put down to one element, and sees only defects that last far longer.", "crystal_in_r²SCAN": {"name": "Si (diamond structure)", "axes_in_which_directions_are_indexed_Å": {"a": [5.44, 0.0, 0.0], "b": [0.0, 5.44, 0.0], "c": [0.0, 0.0, 5.44]}, "volume_per_atom_Å³": 20.12, "masses_Da": {"Si": 28.08}, "shortest_distance_between_the_supercell's_images_Å": 15.9, "the_struck_atom's_bonds_Å": {"Si": [2.36, 2.36, 2.36, 2.36]}, "the_struck_atom's_Bader_charge": 0.0, "mean_Bader_charges": {"Si": 0.0}}, "direction": {"name": "random direction 23, along [−0.46 −1 −0.53], 60° from pointing at a bonded neighbour", "unit_vector": [-0.377, -0.817, -0.436], "atoms_near_its_line": [{"element": "Si", "ahead_Å": 1.03, "aside_Å": 2.12}, {"element": "Si", "ahead_Å": 1.19, "aside_Å": 2.03}, {"element": "Si", "ahead_Å": 3.25, "aside_Å": 2.06}, {"element": "Si", "ahead_Å": 3.41, "aside_Å": 1.78}, {"element": "Si", "ahead_Å": 4.44, "aside_Å": 0.79}]}, "threshold_displacement_energy_in_r²SCAN": {"for_any_lasting_damage": {"eV": 12.5, "between_eV": [11.9, 13.1]}, "for_a_vacancy_and_an_interstitial": {"eV": 12.5, "between_eV": [11.9, 13.1]}, "about": "Each is the middle of the two kicks that it lies between. The second needs an empty site: one that is left over when as many sites as possible are each given an atom of their own, within 0.8 of their shortest bond, or 0.65 for an atom of another element that has a nearer site. Since this crystal's frames are warm, the atom that started on a site also fills it from within a whole bond, if it's on no other site. The second is usually sought up to three times the first, or 153 eV. The first also counts switched bonds and swapped atoms. Either counts damage among any of the crystal's elements, and not only the struck one."}, "kicks_tried_in_r²SCAN": [{"kick_eV": 6.91, "outcome": "no damage: the crystal healed", "farthest_move_of_the_struck_atom_Å": 2.19, "most_kinetic_energy_of_another_atom_eV": 2.3, "fs": 178, "steps": 56, "drift_in_energy_as_percent_of_the_kick": 0.1}, {"kick_eV": 8.29, "outcome": "no damage: the crystal healed", "farthest_move_of_the_struck_atom_Å": 2.55, "most_kinetic_energy_of_another_atom_eV": 2.2, "fs": 196, "steps": 63, "drift_in_energy_as_percent_of_the_kick": -0.1}, {"kick_eV": 9.95, "outcome": "no damage: the crystal healed", "farthest_move_of_the_struck_atom_Å": 2.96, "most_kinetic_energy_of_another_atom_eV": 2.8, "fs": 285, "steps": 89, "drift_in_energy_as_percent_of_the_kick": -0.2}, {"kick_eV": 11.9, "outcome": "no damage: the crystal healed", "farthest_move_of_the_struck_atom_Å": 3.62, "most_kinetic_energy_of_another_atom_eV": 2.1, "fs": 290, "steps": 92, "drift_in_energy_as_percent_of_the_kick": 0.1}, {"kick_eV": 13.1, "outcome": "damage (empty sites: 1 Si; atoms between sites or sharing one: 1 Si)", "farthest_move_of_the_struck_atom_Å": 5.09, "most_kinetic_energy_of_another_atom_eV": 0.6, "fs": 508, "steps": 123, "drift_in_energy_as_percent_of_the_kick": 0.0}, {"kick_eV": 14.3, "outcome": "damage (empty sites: 1 Si; atoms between sites or sharing one: 1 Si)", "farthest_move_of_the_struck_atom_Å": 5.16, "most_kinetic_energy_of_another_atom_eV": 0.9, "fs": 576, "steps": 140, "drift_in_energy_as_percent_of_the_kick": -0.1}], "course_of_the_weakest_damaging_kick_in_r²SCAN": {"kick_eV": 13.1, "columns": ["fs", "the struck atom's distance from its site, Å", "its kinetic energy, eV", "the cell's potential energy, eV"], "rows": [[3.57, 0.34, 12.48, 0.63], [4.79, 0.45, 12.08, 1.02], [7.28, 0.67, 11.15, 1.92], [11.22, 1.0, 9.82, 3.11], [16.85, 1.45, 8.57, 4.08], [24.45, 2.0, 6.93, 5.61], [37.62, 2.76, 3.1, 8.92], [55.17, 3.3, 1.54, 9.54]], "highest_potential_energy": {"eV": 11.21, "as_percent_of_the_kick": 86, "fs": 80.9, "the_struck_atom's_distance_from_its_site_Å": 3.83}, "most_kinetic_energy_of_another_atom": {"element": "Si", "eV": 0.64, "fs": 51.9}, "closest_approaches_Å": {"Si–Si": 2.07}, "error_of_the_PAW_files_for_two_free_atoms_that_close_as_percent_of_the_kick": "No two atoms came within the range that was tested."}, "what_it_leaves_in_r²SCAN": {"kick_eV": 13.1, "the_struck_atom_ends": "between sites, 4.9 Å from its start", "empty_sites": [{"element": "Si", "from_the_struck_atom's_site_Å": 2.36}], "atoms_out_of_place": 1, "those_atoms": [{"atom": "the struck Si (number 0)", "moved_Å": 4.9, "nearest_site": "Si", "from_that_site_Å": 2.2, "from_the_nearest_empty_site_or_its_periodic_image_Å": 4.52, "neighbours_Å": [["Si", 2.33], ["Si", 2.36], ["Si", 2.4], ["Si", 2.57], ["Si", 2.59], ["Si", 2.72], ["Si", 2.73]]}], "atoms_that_took_a_like_atom's_site": 1}, "energies_by_method": {"about": "Single points in VASP, without spin, on the r²SCAN structures from the kick of 13.1 eV, each less the perfect cell's energy in the same method. They show how far the methods agree on the energies behind the threshold, and aren't thresholds themselves.", "potential_energy_of_its_highest_frame": {"r²SCAN": {"eV": 11.21}, "PBEsol": {"eV": 9.52, "percent_over_r²SCAN": -15.1}, "RPBE": {"eV": 10.15, "percent_over_r²SCAN": -9.5}, "HSE06": {"eV": 11.68, "percent_over_r²SCAN": 4.1}, "with_other_settings": {"r²SCAN on four k-points": {"eV": 11.17, "percent_over_r²SCAN": -0.4}}, "the_methods_agree_on_its_sign": true}}, "projectiles_from_r²SCAN's_threshold_for_any_damage": {"about": "The least energy with which each could hand a free atom of this element 12.5 eV, in one head-on collision. These aren't a real ion's thresholds: it loses energy on its way in and pushes on several atoms at once, but in a compound can hand on more by way of another element's atom.", "ions_eV": {"H": 93.4, "He": 28.6, "B": 15.6, "F": 13.0, "Ar": 12.9, "As": 15.8, "Xe": 21.5}, "electron_keV": 141.0}, "repeats": [{"method": "r²SCAN as above, in steps of 9.5% down to half the threshold, to see whether the search had passed over a window of damage", "kicks_that_left_no_damage_eV": [6.31, 6.91, 7.57, 8.29, 9.09, 9.95, 10.9, 11.9], "kicks_that_left_damage_eV": []}], "structures": {"about": "Lengths are in Å, positions are Cartesian, and atoms are counted from 0.", "primitive_cell": {"symbols": ["Si", "Si"], "cell": [[0.0, 2.72, 2.72], [2.72, 0.0, 2.72], [2.72, 2.72, 0.0]], "positions": [[4.0801, 4.0801, 4.0801], [0.0, 0.0, 0.0]]}, "struck_atom_of_the_primitive_cell": 0, "supercell_in_primitive_vectors": [[-5, 2, 2], [-2, 5, -1], [-1, -2, -2]], "struck_atom_of_the_supercell": {"number": 0, "starts_at": [12.24, -17.68, -4.08]}, "supercell_after_the_kick_of_13.1_eV": {"symbols": ["Si", "Si", "Si", "Si", "Si", "Si", "Si", "Si", "Si", "Si", "Si", "Si", "Si", "Si", "Si", "Si", "Si", "Si", "Si", "Si", "Si", "Si", "Si", "Si", "Si", "Si", "Si", "Si", "Si", "Si", "Si", "Si", "Si", "Si", "Si", "Si", "Si", "Si", "Si", "Si", "Si", "Si", "Si", "Si", "Si", "Si", "Si", "Si", "Si", "Si", "Si", "Si", "Si", "Si", "Si", "Si", "Si", "Si", "Si", "Si", "Si", "Si", "Si", "Si", "Si", "Si", "Si", "Si", "Si", "Si", "Si", "Si", "Si", "Si", "Si", "Si", "Si", "Si", "Si", "Si", "Si", "Si", "Si", "Si", "Si", "Si", "Si", "Si", "Si", "Si", "Si", "Si", "Si", "Si", "Si", "Si", "Si", "Si", "Si", "Si", "Si", "Si", "Si", "Si", "Si", "Si", "Si", "Si", "Si", "Si", "Si", "Si", "Si", "Si", "Si", "Si", "Si", "Si", "Si", "Si", "Si", "Si", "Si", "Si", "Si", "Si", "Si", "Si", "Si", "Si", "Si", "Si", "Si", "Si", "Si", "Si", "Si", "Si", "Si", "Si", "Si", "Si", "Si", "Si"], "cell": [[10.8802, -8.1601, -8.1601], [10.8802, -8.1601, 8.1601], [-10.8802, -8.1601, -8.1601]], "positions": [[9.26, -20.23, -7.01], [8.09, -21.92, -8.25], [17.56, -15.12, -1.55], [13.45, -18.79, -5.39], [6.81, -12.26, -9.51], [2.72, -16.29, -13.59], [9.54, -12.31, -6.78], [5.4, -16.32, -10.89], [9.78, -15.18, -4.01], [5.42, -19.03, -8.13], [12.27, -12.27, -4.09], [8.2, -16.41, -8.08], [12.29, -14.83, -1.29], [8.07, -18.94, -5.47], [14.98, -12.21, -1.35], [11.82, -16.99, -4.46], [17.68, -9.55, -1.37], [13.65, -13.61, -5.49], [17.57, -12.32, 1.31], [13.49, -16.14, -2.81], [20.58, -9.41, 1.57], [16.34, -13.54, -2.77], [3.95, -9.47, -9.67], [-0.03, -13.6, -13.59], [6.83, -9.52, -6.82], [2.72, -13.57, -10.86], [9.51, -6.87, -6.84], [5.42, -10.91, -10.89], [6.85, -12.31, -4.08], [2.69, -16.3, -8.24], [9.5, -9.52, -4.09], [5.48, -13.65, -8.16], [12.24, -6.79, -4.1], [8.21, -10.91, -8.15], [9.48, -12.19, -1.32], [5.37, -16.35, -5.44], [12.23, -9.51, -1.43], [8.28, -13.76, -5.39], [14.98, -6.82, -1.34], [10.88, -10.87, -5.44], [12.23, -12.21, 1.39], [8.12, -16.29, -2.73], [14.89, -9.48, 1.32], [10.88, -13.55, -2.64], [17.69, -6.85, 1.38], [13.63, -10.87, -2.76], [17.57, -9.48, 4.12], [13.65, -13.54, 0.08], [1.37, -9.56, -6.8], [-2.74, -13.51, -10.92], [4.09, -6.82, -6.77], [-0.04, -10.6, -10.94], [4.11, -9.54, -4.05], [-0.02, -13.61, -8.18], [6.83, -6.77, -4.11], [2.71, -10.89, -8.2], [9.48, -3.95, -4.09], [5.36, -8.22, -8.21], [6.84, -9.47, -1.36], [2.7, -13.59, -5.49], [9.54, -6.74, -1.42], [5.48, -10.91, -5.46], [12.19, -4.02, -1.4], [8.11, -8.2, -5.42], [6.82, -12.25, 1.36], [2.73, -16.33, -2.74], [9.53, -9.51, 1.35], [5.4, -13.55, -2.69], [12.25, -6.82, 1.31], [8.14, -10.86, -2.74], [14.99, -4.09, 1.31], [10.84, -8.11, -2.8], [12.22, -9.51, 4.08], [8.14, -13.61, 0.0], [14.95, -6.77, 4.06], [10.89, -10.85, 0.0], [17.62, -6.81, 6.81], [13.58, -10.85, 2.73], [-1.35, -6.77, -6.79], [-5.48, -10.92, -10.89], [1.34, -6.83, -4.07], [-2.75, -10.82, -8.14], [4.05, -4.09, -4.1], [0.04, -8.1, -8.14], [1.39, -9.49, -1.41], [-2.69, -13.61, -5.47], [4.07, -6.81, -1.36], [-0.04, -10.89, -5.43], [6.81, -4.05, -1.41], [2.71, -8.2, -5.41], [9.47, -1.26, -1.32], [5.43, -5.47, -5.41], [4.04, -9.47, 1.33], [0.06, -13.66, -2.68], [6.8, -6.83, 1.36], [2.73, -10.9, -2.73], [9.5, -4.08, 1.31], [5.47, -8.12, -2.72], [6.79, -9.59, 4.03], [2.77, -13.55, 0.01], [9.57, -6.79, 4.06], [5.47, -10.82, 0.03], [12.22, -4.08, 4.1], [8.22, -8.09, -0.04], [12.3, -6.81, 6.84], [8.2, -10.93, 2.71], [14.95, -4.04, 6.84], [10.9, -8.16, 2.68], [-1.33, -4.09, -4.07], [-5.5, -8.12, -8.11], [-1.35, -6.88, -1.31], [-5.42, -10.88, -5.44], [1.35, -4.15, -1.31], [-2.73, -8.13, -5.44], [4.09, -1.37, -1.36], [0.01, -5.44, -5.43], [1.39, -6.98, 1.5], [-2.71, -10.9, -2.73], [4.11, -4.06, 1.33], [-0.01, -8.2, -2.75], [6.74, -1.3, 1.39], [2.7, -5.48, -2.72], [4.11, -6.74, 4.04], [-0.02, -10.79, 0.0], [6.86, -4.06, 4.06], [2.71, -8.14, -0.04], [9.5, -1.37, 4.08], [5.48, -5.43, -0.04], [9.47, -4.17, 6.76], [5.41, -8.17, 2.7], [12.23, -4.02, 9.5], [8.21, -8.24, 5.36], [-1.28, -1.36, -1.32], [-5.38, -5.45, -5.37], [1.39, -1.34, 1.4], [-2.67, -5.45, -2.67], [4.11, 1.4, 1.42], [0.03, -2.75, -2.71], [4.11, -1.36, 4.07], [0.02, -5.59, 0.08], [6.85, 1.35, 4.17], [2.7, -2.7, 0.0], [4.01, 4.14, 4.05], [0.1, -0.03, -0.03]]}}, "run_times": ["r²SCAN relaxation of the crystal's own cell in VASP (2 atoms): 25 s on 16 vCPUs (AMD EPYC).", "r²SCAN relaxation in VASP (144 atoms): 186 s on 32 vCPUs (AMD EPYC).", "a leg of a r²SCAN trajectory in VASP, 13 runs (144 atoms): 337 to 3,645 s each on 32 vCPUs (AMD EPYC, Intel Xeon).", "single points in VASP (r²SCAN, PBEsol, RPBE), 2 runs (144 atoms): 143 to 167 s each on 32 vCPUs (Intel Xeon).", "single point in VASP (r²SCAN), 2 runs (144 atoms): 184 to 326 s each on 32 vCPUs (AMD EPYC, Intel Xeon).", "single points in VASP (r²SCAN, HSE06), 2 runs (144 atoms): 1,165 to 1,416 s each on 32 vCPUs (AMD EPYC, Intel Xeon).", "r²SCAN single point in VASP, with Bader's charges by critic2 (144 atoms): 74 s on 32 vCPUs (AMD EPYC)."]}